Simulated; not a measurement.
{"formula": "Ba2Si3O8", "space_group": "P2_1", "property": "electric field gradients and quadrupole couplings", "method": {"name": "r²SCAN", "program": "dft", "known_error": "In our tests on 74 crystals, 83 quadrupole couplings of various elements lay typically 10% from the measured ones, and within 25% four times in five, though small ones can be far off."}, "notes": ["The gradients are for atoms at rest. Vzz is the tensor's principal value of largest size. A coupling is the size of eQVzz/h, for the isotope's tabulated quadrupole moment Q (Stone, IAEA, INDC(NDS)-0833, 2021). A site's number counts its element's sites in the structure's order.", "The remaining notes are on the crystal's structure and ground state.", "The gap in r²SCAN is typically 20 to 30% too narrow, by our tests."], "caution": "Some of these results are doubtful; see the notes after them.", "structure": {"cell": {"a": 12.471, "b": 4.693, "c": 13.992, "beta": 93.49}, "sites": [["Ba", "2a", 0.0819, 0, 0.1108], ["Ba", "2a", 0.083, 0.9548, 0.6113], ["Ba", "2a", 0.356, 0.4677, 0.5308], ["Ba", "2a", 0.3568, 0.4557, 0.0328], ["Si", "2a", 0.1497, 0.0222, 0.3886], ["Si", "2a", 0.1506, 0.9312, 0.8884], ["Si", "2a", 0.2236, 0.4324, 0.7753], ["Si", "2a", 0.2239, 0.5289, 0.2758], ["Si", "2a", 0.4715, 0.5256, 0.812], ["Si", "2a", 0.4749, 0.5269, 0.3123], ["O", "2a", 0.0293, 0.9532, 0.4153], ["O", "2a", 0.0309, 0.0097, 0.9152], ["O", "2a", 0.1409, 0.6032, 0.8424], ["O", "2a", 0.1468, 0.356, 0.3474], ["O", "2a", 0.184, 0.8576, 0.2899], ["O", "2a", 0.1898, 0.1004, 0.7923], ["O", "2a", 0.213, 0.4495, 0.1659], ["O", "2a", 0.2135, 0.4991, 0.6644], ["O", "2a", 0.2352, 0.9541, 0.9787], ["O", "2a", 0.2347, 0.9819, 0.4778], ["O", "2a", 0.3429, 0.49, 0.8272], ["O", "2a", 0.3457, 0.497, 0.3252], ["O", "2a", 0.4649, 0.9469, 0.5887], ["O", "2a", 0.4657, 0.9445, 0.0901], ["O", "2a", 0.4962, 0.8587, 0.7855], ["O", "2a", 0.4987, 0.3593, 0.7136]], "relaxed_in": "r²SCAN", "starting_structure": "a calculated one from the Materials Project"}, "values": {"sites": {"Ba1": {"Vzz_1e21_V_per_m2": -7.75, "asymmetry": 0.85, "isotope": "137Ba", "quadrupole_coupling_size_MHz": 44.2, "highest_NQR_line_MHz": 24.7}, "Ba2": {"Vzz_1e21_V_per_m2": 8.13, "asymmetry": 0.95, "isotope": "137Ba", "quadrupole_coupling_size_MHz": 46.4, "highest_NQR_line_MHz": 26.5}, "Ba3": {"Vzz_1e21_V_per_m2": 9.82, "asymmetry": 0.28, "isotope": "137Ba", "quadrupole_coupling_size_MHz": 56.1, "highest_NQR_line_MHz": 28.4}, "Ba4": {"Vzz_1e21_V_per_m2": 8.9, "asymmetry": 0.23, "isotope": "137Ba", "quadrupole_coupling_size_MHz": 50.8, "highest_NQR_line_MHz": 25.6}, "Si1": {"Vzz_1e21_V_per_m2": 4.0, "asymmetry": 0.76}, "Si2": {"Vzz_1e21_V_per_m2": 3.98, "asymmetry": 0.77}, "Si3": {"Vzz_1e21_V_per_m2": -3.76, "asymmetry": 0.2}, "Si4": {"Vzz_1e21_V_per_m2": -3.78, "asymmetry": 0.13}, "Si5": {"Vzz_1e21_V_per_m2": -3.84, "asymmetry": 0.19}, "Si6": {"Vzz_1e21_V_per_m2": -3.89, "asymmetry": 0.11}, "O1": {"Vzz_1e21_V_per_m2": 3.57, "asymmetry": 0.29, "Vzz_axis": "towards a neighbouring Si", "isotope": "17O", "quadrupole_coupling_size_MHz": 2.21, "highest_NQR_line_MHz": 0.653}, "O2": {"Vzz_1e21_V_per_m2": 3.61, "asymmetry": 0.29, "Vzz_axis": "towards a neighbouring Si", "isotope": "17O", "quadrupole_coupling_size_MHz": 2.23, "highest_NQR_line_MHz": 0.659}, "O3": {"Vzz_1e21_V_per_m2": 6.81, "asymmetry": 0.36, "Vzz_axis": "at 22° to its shortest bond (to Si)", "isotope": "17O", "quadrupole_coupling_size_MHz": 4.22, "highest_NQR_line_MHz": 1.24}, "O4": {"Vzz_1e21_V_per_m2": 7.01, "asymmetry": 0.3, "Vzz_axis": "at 19° to its shortest bond (to Si)", "isotope": "17O", "quadrupole_coupling_size_MHz": 4.34, "highest_NQR_line_MHz": 1.28}, "O5": {"Vzz_1e21_V_per_m2": 6.96, "asymmetry": 0.42, "Vzz_axis": "at 29° to its shortest bond (to Si)", "isotope": "17O", "quadrupole_coupling_size_MHz": 4.31, "highest_NQR_line_MHz": 1.25}, "O6": {"Vzz_1e21_V_per_m2": 7.1, "asymmetry": 0.37, "Vzz_axis": "at 28° to its shortest bond (to Si)", "isotope": "17O", "quadrupole_coupling_size_MHz": 4.39, "highest_NQR_line_MHz": 1.28}, "O7": {"Vzz_1e21_V_per_m2": 4.01, "asymmetry": 0.18, "Vzz_axis": "towards a neighbouring Si", "isotope": "17O", "quadrupole_coupling_size_MHz": 2.48, "highest_NQR_line_MHz": 0.739}, "O8": {"Vzz_1e21_V_per_m2": 3.95, "asymmetry": 0.19, "Vzz_axis": "towards a neighbouring Si", "isotope": "17O", "quadrupole_coupling_size_MHz": 2.45, "highest_NQR_line_MHz": 0.729}, "O9": {"Vzz_1e21_V_per_m2": 3.51, "asymmetry": 0.61, "Vzz_axis": "towards a neighbouring Si", "isotope": "17O", "quadrupole_coupling_size_MHz": 2.17, "highest_NQR_line_MHz": 0.614}, "O10": {"Vzz_1e21_V_per_m2": 3.5, "asymmetry": 0.52, "Vzz_axis": "towards a neighbouring Si", "isotope": "17O", "quadrupole_coupling_size_MHz": 2.17, "highest_NQR_line_MHz": 0.621}, "O11": {"Vzz_1e21_V_per_m2": 8.37, "asymmetry": 0.23, "Vzz_axis": "at 17° to its shortest bond (to Si)", "isotope": "17O", "quadrupole_coupling_size_MHz": 5.18, "highest_NQR_line_MHz": 1.54}, "O12": {"Vzz_1e21_V_per_m2": 8.35, "asymmetry": 0.22, "Vzz_axis": "at 16° to its shortest bond (to Si)", "isotope": "17O", "quadrupole_coupling_size_MHz": 5.17, "highest_NQR_line_MHz": 1.54}, "O13": {"Vzz_1e21_V_per_m2": 3.85, "asymmetry": 0.3, "Vzz_axis": "towards a neighbouring Si", "isotope": "17O", "quadrupole_coupling_size_MHz": 2.38, "highest_NQR_line_MHz": 0.703}, "O14": {"Vzz_1e21_V_per_m2": 3.82, "asymmetry": 0.4, "Vzz_axis": "towards a neighbouring Si", "isotope": "17O", "quadrupole_coupling_size_MHz": 2.36, "highest_NQR_line_MHz": 0.689}, "O15": {"Vzz_1e21_V_per_m2": 7.71, "asymmetry": 0.34, "Vzz_axis": "at 19° to its shortest bond (to Si)", "isotope": "17O", "quadrupole_coupling_size_MHz": 4.77, "highest_NQR_line_MHz": 1.4}, "O16": {"Vzz_1e21_V_per_m2": 7.49, "asymmetry": 0.37, "Vzz_axis": "at 19° to its shortest bond (to Si)", "isotope": "17O", "quadrupole_coupling_size_MHz": 4.64, "highest_NQR_line_MHz": 1.36}}}, "ground_state": {"method": "r²SCAN", "program": "dft", "energy_above_hull_meV_per_atom": 0, "magnetic_order": "none"}, "notes_on_the_results": {"notes": ["By Löwdin's projections, O11's p orbital along the axis of Vzz holds 1.60 electrons, and the two across it 1.80 each on average; O12's p orbital along the axis of Vzz holds 1.60 electrons, and the two across it 1.80 each on average; O15's p orbital along the axis of Vzz holds 1.60 electrons, and the two across it 1.80 each on average. These counts move charge from anions to cations, so they compare only between sites with like neighbours, and to about 0.03 electron. They can explain a change of tens of percent in a gradient, but no smaller one.", "Where the asymmetry is near 1, Vzz's sign and axis say little."]}, "run_times": {"this_property": ["r²SCAN single point with electric field gradients (52 atoms, 48 k-points): 37 s on 16 vCPUs (AMD EPYC).", "r²SCAN single point (52 atoms, 48 k-points): 77 s on 16 vCPUs (AMD EPYC).", "Together these used 30 vCPU-minutes."]}}